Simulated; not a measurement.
{"formula": "PtSiSb", "space_group": "Pbca", "property": "point defect", "of": {"defect": "C on Sb's site"}, "method": {"name": "HSE06 supercell at one k-point, with the atoms held where r²SCAN left them after a search in PBEsol, and corrected for its size", "program": "VASP 6.6.1, with our DFT code for the band gap and the permittivities, and pydefect 0.10.1 for the correction", "known_error": "Only two deep acceptors' levels were checked, which were 0.06 and 0.13 eV deeper than measured."}, "notes": ["Charges from +1 to −1 were calculated, in a supercell of 96 atoms whose images lie 12.8 Å apart. There, at one mean-value k-point, away from Γ, VASP relaxed nine defect structures with PBEsol, and then, with r²SCAN, the best at each charge that the defect held. A relaxation stops, often at its first step in the second functional, once it is predicted to gain under 4 meV more in the first or 8 meV in the second, and that gain is counted. One that runs out of steps may have up to 50 meV left. The size correction (after Kumagai and Oba) uses a static permittivity of 27 to 30 by axis, from our DFT code's perturbation theory with r²SCAN. That functional gives this crystal a direct gap of only 0.39 eV, so the permittivity is a rough one, from a coarse k-mesh that avoids the points of high symmetry.", "This method can miss carriers that trap themselves on low-spin Co in its oxides, so it may miss one on Pt here, and a shallow level may in truth be deep.", "Only the nearest neighbours are listed, so longer bonds may be left out.", "A shallow level's depth isn't the hybrid's own, since the model takes its mass and permittivity from the study in r²SCAN."], "caution": "Some of these results are doubtful; see the notes after them.", "values": {"host_band_gap_eV": 0.38, "stable_charges": [0, -1], "transition_levels": [{"charges": "0/-1", "above_valence_band_eV": 0.0, "below_conduction_band_eV": 0.38, "kind": "shallow acceptor"}]}, "structure": {"cell": {"a": 6.358, "b": 6.375, "c": 11.552}, "sites": [["Pt", "8c", 0.0114, 0.1188, 0.1064], ["Si", "8c", 0.1449, 0.7344, 0.5739], ["Sb", "8c", 0.1161, 0.0066, 0.3271]], "relaxed_in": "r²SCAN", "starting_structure": "a measured one from the Crystallography Open Database"}, "ground_state": {"method": "r²SCAN", "program": "our DFT code", "energy_above_hull_meV_per_atom": 0, "magnetic_order": "none"}, "notes_on_the_results": {"notes": ["VASP then ran HSE06 on two of the defect's structures and on the perfect cell, with the atoms held. Those are the states that were stable in r²SCAN or might become so, and the hybrid hasn't tested any other charge. The valence-band top is the perfect cell's highest level, moved by r²SCAN's step from its k-point to the true top, and the gap of 0.4 eV is HSE06's by our DFT code. These values leave out spin–orbit coupling, which widens the ground state's gap by 0.02 eV.", "As the Fermi level rises through the gap, the defect's charge goes from 0 to −1. (0/−1) is shallow: no deeper state of its hole was found, and a hydrogen-like model with a calculated band mass of 0.22 free-electron masses binds it by under 0.01 eV. No positive state was found to be stable in the gap.", "Counting from the valence-band top, the study from r²SCAN's energies, in the same gap, has (0/−1) shallow, under 0.01 eV from the valence-band top by a hydrogen-like model.", "At a charge of −1, it has 1 Si at 1.95 Å and 3 Pt at 2.51 to 2.64 Å, where Sb had 1 Si at 2.61 Å and 3 Pt at 2.72 Å.", "In HSE06 some of the charge is in a band at a charge of 0, so that state is left out.", "These further numbers aren't settled. A state at a charge of 0 isn't counted, since some of the charge is in a band. If it is counted, then by HSE06's own states, at 0 and −1, (0/−1) lies 0.06 eV inside the valence band. The energy of so spread a hole depends on the cell. At its one k-point, the perfect crystal's highest filled level lies 0.22 eV below the valence-band top, and the hole gains up to 0.07 eV by exchange with itself.", "The remaining notes are on the crystal's structure and ground state.", "The ground state's band edges weren't searched for again with spin–orbit coupling, so its gap with that may be too wide.", "Without spin–orbit coupling, a narrow gap in r²SCAN of a compound of Sb, Te, Hg or Tl can be too wide as well as too narrow."]}, "run_times": {"this_property": ["Our DFT code, r²SCAN single point (24 atoms, 18 k-points): 10 s on 4 vCPUs (AMD EPYC).", "Our DFT code, HSE06 single point with band energies, 3 runs (24 atoms, 54 k-points): from 5.7 min (bands at 14 k-points) to 9.5 min (bands at 15 k-points) on 32 vCPUs (AMD EPYC), summing to 22 min.", "Our DFT code, r²SCAN single point with band energies (24 atoms, 75 k-points, bands at 4 k-points): 38 s on 4 vCPUs (AMD EPYC).", "Our DFT code, r²SCAN DFPT permittivity and Born charges with their ground state (24 atoms, 18 k-points): 25 min on 4 vCPUs (AMD EPYC).", "Our DFT code, r²SCAN DFPT Γ-point phonons with their ground state (24 atoms, 18 k-points): 31 min on 16 vCPUs (AMD EPYC).", "pydefect, finite-size charge corrections, 9 runs: 2 s each on 4 vCPUs, summing to 18 s.", "Its runs, timed or not, include those on the perfect crystal, and the semilocal search for the defect's structures."]}}